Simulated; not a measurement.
{"formula": "Y2Ni3PtSi4", "space_group": "P-4m2", "property": "magnetic moments under pressure", "method": {"name": "r²SCAN, from cells of slightly less and more volume with the shape and atoms relaxed, at 0 K", "program": "dft", "known_error": "In our tests of r²SCAN on three strongly magnetic metals, the net moment's fall with pressure was within 12% of the measured one in two of them, but three times too small in YFe₂, and in 29 crystals whose d ln m/d ln V was 1 or more, another meta-GGA found no magnetic order in half, and typically differed by a factor of two in the rest."}, "notes": ["The values leave out spin–orbit coupling."], "caution": "Some of these results are doubtful; see the notes after them.", "values": {"log_moment_slope_with_log_volume": 1.72, "hydrostatic_bulk_modulus_GPa": 154}, "structure": {"cell": {"a": 3.962, "c": 9.666}, "sites": [["Y", "2g", 0, 0.5, 0.259], ["Ni", "1a", 0, 0, 0], ["Ni", "2g", 0, 0.5, 0.6213], ["Pt", "1b", 0.5, 0.5, 0], ["Si", "1c", 0.5, 0.5, 0.5], ["Si", "1d", 0, 0, 0.5], ["Si", "2g", 0, 0.5, 0.8572]], "relaxed_in": "r²SCAN", "starting_structure": "a calculated one from the Alexandria database"}, "ground_state": {"method": "r²SCAN", "program": "dft", "energy_above_hull_meV_per_atom": 0, "magnetic_order": "ferromagnetic", "kind_of_order_is_decided_in_this_method": false}, "notes_on_the_results": {"notes": ["With 2% less and more volume (steps of 0.02 in ln V), and the shape and atoms relaxed, in the same magnetic order, the pressure changes by +3.22 and −2.95 GPa, which is a bulk modulus of 154 GPa. Each 1% of volume changes a by 0.36% and c by 0.29%.", "The integral of the spin density's size, which is 0.08 μB per atom, changes by −3.61% when squeezed and by +3.28% when stretched, so d ln m/d ln V is 1.72. The net moment changes by −0.023 and +0.021 μB per formula unit.", "Its elastic constants didn't settle whether the structure is mechanically stable, and these results are for it with its symmetry kept.", "The remaining notes are on the crystal's structure and ground state.", "The magnetic order is undecided, since the lowest states are too close to rank with confidence. DFT often gives a metal weak moments that the real one lacks, so this one's may not be real."]}, "run_times": {"this_property": ["r²SCAN relaxation in a fixed cell, 5 runs (10 atoms, 588 k-points, spin-polarised): from 24 s (2 steps) to 73 s (4 steps) on 16 vCPUs (AMD EPYC), summing to 3.2 min."]}}